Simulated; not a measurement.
{"formula": "SrLaAuSi3", "space_group": "Fmmm", "property": "electric field gradients and quadrupole couplings", "method": {"name": "r²SCAN", "program": "dft", "known_error": "These runs use's own PAW data, which differ from the ground state's."}, "notes": ["The gradients are for atoms at rest. Vzz is the tensor's principal value of largest size. A coupling is the size of eQVzz/h, for the isotope's tabulated quadrupole moment Q (Stone, IAEA, INDC(NDS)-0833, 2021). A site's number counts its element's sites in the structure's order.", "Spin–orbit coupling is left out, which can move the gradients at and beside Au. In our tests it moved some heavy elements' by next to nothing, and Bi's in Bi₂Se₃ by over half."], "caution": "Some of these results are doubtful; see the notes after them.", "structure": {"cell": {"a": 8.369, "b": 9.162, "c": 14.414}, "sites": [["Sr", "8h", 0, 0.2484, 0], ["La", "8f", 0.25, 0.25, 0.25], ["Au", "8i", 0, 0, 0.3344], ["Si", "8i", 0, 0, 0.1651], ["Si", "16n", 0.2457, 0, 0.0831]], "relaxed_in": "r²SCAN", "starting_structure": "a calculated one from the Open Quantum Materials Database"}, "values": {"sites": {"Sr": {"Vzz_1e21_V_per_m2": -1.7, "asymmetry": 0.89, "isotope": "87Sr", "quadrupole_coupling_size_MHz": 12.6, "highest_NQR_line_MHz": 1.95}, "La": {"Vzz_1e21_V_per_m2": 3.0, "asymmetry": 0.55, "isotope": "139La", "quadrupole_coupling_size_MHz": 15.0, "highest_NQR_line_MHz": 3.1}, "Au": {"Vzz_1e21_V_per_m2": 20.0, "asymmetry": 0.13, "Vzz_axis": "along b", "isotope": "197Au", "quadrupole_coupling_size_MHz": 264, "highest_NQR_line_MHz": 132}, "Si1": {"Vzz_1e21_V_per_m2": 1.59, "asymmetry": 0.84}, "Si2": {"Vzz_1e21_V_per_m2": 1.98, "asymmetry": 0.77}}}, "ground_state": {"method": "r²SCAN", "program": "dft", "energy_above_hull_meV_per_atom": 36, "magnetic_order": "none"}, "notes_on_the_results": {"notes": ["By Löwdin's projections in the DFT code, Au's d orbitals hold 9.53 electrons, and dxy + dx²−y² − (dxz + dyz)/2 − dz² is −0.07, with z along the axis of Vzz. These counts move charge from anions to cations, so they compare only between sites with like neighbours, and to about 0.03 electron. A positive imbalance makes Vzz more positive, but uneven p orbitals, which aren't counted, often outweigh it.", "The gradient at Au is less sure than the known error says. Those of linear gold(I) were 11 to 38% too small, and those of square-planar gold(III) up to 1.9 mm/s off, most of all where the measured one is near zero.", "At Sr, La, Si1 and Si2, a coarser mesh of k-points may change the gradient by up to a quarter, or by 0.04 × 10²¹ V/m² where it is small.", "Where the asymmetry is near 1, Vzz's sign and axis say little.", "The remaining notes are on the crystal's structure and ground state.", "Another structure of this formula, one from OQMD in space group Fmmm too but with its atoms arranged differently, lies 36 meV per atom below the crystal."]}, "run_times": {"this_property": ["r²SCAN single point with electric field gradients (12 atoms, 720 k-points): 58 s on 4 vCPUs (Intel Xeon).", "r²SCAN single point with electric field gradients on a coarser k-mesh as a check (12 atoms, 360 k-points): 65 s on 4 vCPUs (Intel Xeon).", "r²SCAN single point (12 atoms, 360 k-points): 8 s on 16 vCPUs (AMD EPYC).", "Together these used 10 vCPU-minutes."]}}